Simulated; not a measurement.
{"formula": "BiVO4", "space_group": "I4_1/a", "property": "self-trapping of a carrier as a small polaron", "of": {"carrier": "hole"}, "method": {"name": "r²SCAN supercell at one k-point, searched from several distortions in PBEsol, with the carrier's self-interaction avoided by taking its energy from an orbital of the distorted, neutral cell and its forces from a run with a twentieth of it, and corrected for the cell's size", "program": "VASP 6.6.1, with our DFT code for the permittivities, and pydefect 0.10.1 for the correction", "known_error": "In 34 cases in oxides and halides, of which only three were free holes, it agreed with measurement on whether a carrier traps itself."}, "notes": ["A starting distortion around a single atom was calculated for O and Bi, and for no other element.", "The values leave out spin–orbit coupling.", "The remaining notes are on the crystal's structure and ground state.", "With spin–orbit coupling a gap in r²SCAN is usually too narrow, so it needn't be nearer the real one than the gap without."], "values": {"trapping_energy_eV": 0.0}, "structure": {"origin_choice": 2, "cell": {"a": 5.121, "c": 11.621}, "sites": [["Bi", "4a", 0, 0.25, 0.125], ["V", "4b", 0, 0.25, 0.625], ["O", "16f", 0.1391, 0.0011, 0.7037]], "relaxed_in": "r²SCAN", "starting_structure": "a measured one from the Crystallography Open Database"}, "ground_state": {"method": "r²SCAN", "program": "our DFT code", "energy_above_hull_meV_per_atom": 0, "magnetic_order": "none"}, "notes_on_the_results": {"notes": ["The supercell has 60 atoms, and its images lie 10.0 Å apart. In that cell, at one mean-value k-point, away from Γ, VASP relaxed four starting distortions with PBEsol, and then with r²SCAN the lowest that stayed localised and the likeliest that didn't. In r²SCAN, at that k-point, the undistorted cell's highest filled orbital is 77% on O and 18% on Bi, counting only what lies within spheres about the atoms.", "No self-trapped hole was found. Held on a pair of O that were 2.77 Å apart, it costs 0.23 eV more than a free hole at the valence-band top, and is on the verge of spreading out. So the trapping energy is given as 0. A large polaron, wider than the cell, isn't ruled out.", "The remaining notes are on the crystal's structure and ground state.", "The crystal's relaxation began in space group C2/c with 12 atoms in the primitive cell, and ended within 0.03 Å of the higher symmetry of space group I4_1/a.", "Without spin–orbit coupling, a wide gap in r²SCAN of an oxide of Bi is typically within about 10% of the measured edge of absorption."]}, "run_times": {"this_property": ["Our DFT code, r²SCAN single point (12 atoms, 75 k-points): 6 s on 4 vCPUs (AMD EPYC).", "Our DFT code, r²SCAN DFPT Γ-point phonons, permittivity and Born charges with their ground state (12 atoms, 128 k-points, further k-points of its own for the field's response): 29 s on 16 vCPUs (AMD EPYC).", "Our DFT code, r²SCAN DFPT Γ-point phonons with their ground state (12 atoms, 432 k-points): 52 s on 16 vCPUs (Intel Xeon).", "pydefect, finite-size charge corrections, 3 runs: 2 to 4 s each on 4 vCPUs, summing to 8 s."]}}